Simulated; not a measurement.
{"formula": "ErCuS2", "space_group": "Pnma", "property": "point defect", "of": {"defect": "Mg on Cu's site"}, "method": {"name": "HSE06 supercell at one k-point, with the atoms held where r²SCAN left them after a search in PBEsol, and corrected for its size", "program": "VASP 6.6.1, with our DFT code for the band gap and the permittivities, and pydefect 0.10.1 for the correction"}, "notes": ["Charges from +1 to −3 were calculated, in a supercell of 64 atoms whose images lie 10.0 Å apart. There, at one mean-value k-point, away from Γ, VASP relaxed 22 defect structures with PBEsol, and then, with r²SCAN, the best at each charge that the defect held. A relaxation stops, often at its first step in the second functional, once it is predicted to gain under 4 meV more in the first or 8 meV in the second, and that gain is counted. One that runs out of steps may have up to 50 meV left. The size correction (after Kumagai and Oba) uses a static permittivity of 13.3 to 16.1 by axis.", "Only the nearest neighbours are listed, so longer bonds may be left out.", "The remaining notes are on the crystal's structure and ground state.", "Er is calculated as trivalent, with its 4f electrons held in the core, so their moment and levels are left out. Its PAW file is pslibrary's, regenerated with an added f projector that was set by agreement with VASP.", "r²SCAN puts Cu's and Ag's filled d levels too high, so such a compound's gap is typically 0.6 to 1.1 eV too narrow, and can close."], "caution": "Some of these results are doubtful; see the notes after them.", "structure": {"cell": {"a": 13.278, "b": 3.911, "c": 6.214}, "sites": [["Er", "4c", 0.1341, 0.25, 0.0003], ["Cu", "4c", 0.4556, 0.25, 0.1215], ["S", "4c", 0.2956, 0.25, 0.2595], ["S", "4c", 0.4603, 0.25, 0.744]], "relaxed_in": "r²SCAN", "starting_structure": "a measured one from the Crystallography Open Database"}, "values": {"host_band_gap_eV": 2.66, "stable_charges": [1, 0], "transition_levels": [{"charges": "+1/0", "above_valence_band_eV": 2.61, "below_conduction_band_eV": 0.05, "kind": "shallow donor"}]}, "ground_state": {"method": "r²SCAN", "program": "our DFT code", "energy_above_hull_meV_per_atom": 0, "magnetic_order_without_4f_moments": "none"}, "notes_on_the_results": {"notes": ["VASP then ran HSE06 on three of the defect's structures and on the perfect cell, with the atoms held. Those are the states that were stable in r²SCAN or might become so, and the hybrid hasn't tested any other charge. The valence-band top is the perfect cell's highest level, moved by r²SCAN's step from its k-point to the true top, and the gap of 2.7 eV is HSE06's by our DFT code. The 4f electrons of Er are held in the core, so any band edge, level or trapping that they would bring is left out.", "As the Fermi level rises through the gap, the defect's charge goes from +1 to 0. (+1/0) is shallow: no deeper state of its electron was found, and a hydrogen-like model with a calculated band mass of 0.71 free-electron masses binds it by roughly 0.047 eV. No negative state was found to be stable in the gap (though the crossing (+1/−1) lies only 0.14 eV inside the conduction band).", "Counting from the valence-band top, the study from r²SCAN's energies, in the same gap, has (+1/0) shallow, about 0.047 eV from the conduction-band bottom by a hydrogen-like model.", "At a charge of +1, it has 4 S at 2.34 to 2.46 Å and 2 Cu at 2.89 Å, where Cu had 4 S at 2.29 to 2.40 Å and 2 Cu at 2.74 Å.", "At a charge of −1 the extra electrons spread widely from each of the search's usual starting structures that settled in PBEsol, whose conduction band lies too low. A DX centre isn't ruled out.", "A shallow level's depth isn't the hybrid's own, since the model takes its mass and permittivity from the study in r²SCAN. HSE06 often makes so wide a gap too narrow, by a few tenths of an eV or, in the widest, by over 2 eV, so levels may lie further from one edge or both than is given, and one just inside the true gap may be missed."], "on_the_method": {"known_error": "Twenty donors' levels were 0.13 eV from measured ones on average, but the eight deeper than 0.1 eV were 0.3 off and the worst 1.2."}}, "run_times": {"this_property": ["Our DFT code, r²SCAN single point (16 atoms, 30 k-points): 10 s on 4 vCPUs (AMD EPYC).", "Our DFT code, HSE06 single point with band energies (16 atoms, 30 k-points, bands at 4 k-points): 2.3 min on 16 vCPUs (AMD EPYC).", "Our DFT code, r²SCAN single point with band energies (16 atoms, 64 k-points, bands at 4 k-points): 19 s on 4 vCPUs (AMD EPYC).", "Our DFT code, r²SCAN DFPT Γ-point phonons, permittivity and Born charges with their ground state (16 atoms, 48 k-points, 384-point k-mesh for the field's response in a reduced basis): 8.5 min on 16 vCPUs (AMD EPYC).", "pydefect, finite-size charge corrections, 37 runs: 1 to 3 s each on 4 vCPUs (AMD EPYC), summing to 78 s.", "Its runs, timed or not, include those on the perfect crystal, and the semilocal search for the defect's structures."]}}